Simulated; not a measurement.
{"formula": "LaAu5Si2", "space_group": "Immm", "property": "plasma frequency and Fermi velocity", "method": {"name": "r²SCAN", "program": "The DFT code and BoltzTraP2 26.3.1", "known_error": "In our tests on 28 metals, its plasma frequencies missed the measured ones by 13% in the median and were mostly too high, most of all in the magnets Fe and FeSn, at 1.7 and 2.6 times the measured."}, "notes": ["BoltzTraP2 interpolated the bands from 200 irreducible k-points. The sums over the Fermi surface are at 300 K, without spin–orbit coupling. The plasma frequency is Drude's, unscreened. All electrons are taken to have one mean free path λ, which isn't calculated. Correlations that make electrons heavier are left out."], "structure": {"cell": {"a": 4.334, "b": 7.145, "c": 10.016}, "sites": [["La", "2a", 0, 0, 0], ["Au", "2d", 0.5, 0, 0.5], ["Au", "8l", 0, 0.2002, 0.3535], ["Si", "4j", 0.5, 0, 0.2543]], "relaxed_in": "r²SCAN", "starting_structure": "a calculated one from the Alexandria database"}, "values": {"plasma_frequency_eV": 4.75, "rms_fermi_velocity_1e5_m_per_s": 7.33, "resistivity_times_mean_free_path_1e-16_ohm_m2": 16.6, "lowest_plasma_frequency_eV": 4.55, "highest_plasma_frequency_eV": 5.05, "resistivity_times_mean_free_path_along_best_axis_1e-16_ohm_m2": 14.9, "resistivity_times_mean_free_path_along_worst_axis_1e-16_ohm_m2": 18.9}, "ground_state": {"method": "r²SCAN", "program": "dft", "energy_above_hull_meV_per_atom": 34, "magnetic_order": "none"}, "notes_on_the_results": {"notes": ["The plasma frequency is 5.05 eV along c, 4.64 along a and 4.55 along b, with a root mean square of 4.75. On their own k-mesh, these sums have 0.31 states per eV and atom at the Fermi level.", "The resistivity times λ is 14.9 × 10⁻¹⁶ Ω m² along c, 16.5 along a and 18.9 along b, with a harmonic mean of 16.6."]}, "run_times": {"this_property": ["r²SCAN single point with band energies (8 atoms, 288 k-points, bands at 98 k-points): 21 s on 4 vCPUs (AMD EPYC).", "r²SCAN single point with band energies, 2 runs (8 atoms, 288 k-points): 9 s (bands at 200 k-points) and 13 s (bands at 320 k-points) on 16 vCPUs (AMD EPYC).", "BoltzTraP2, band interpolation and Boltzmann transport, 2 runs (8 atoms, 4 bands): 6 s (98 irreducible k-points) and 7 s (200 irreducible k-points) on 4 vCPUs (AMD EPYC).", "Together these used 8.1 vCPU-minutes."]}}